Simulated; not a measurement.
{"formula": "BaLa2In2Se7", "space_group": "Pbam", "property": "the band gap in LAK, TASK, mTASK or HLE17, semilocal stand-ins for a hybrid", "method": {"name": "a meta-GGA made for gaps, starting from the crystal as relaxed in r²SCAN+rVV10", "program": "VASP 6.6.1", "settings": {"functional": "TASK"}, "run_in": "TASK", "in_general": "Each meta-GGA is self-consistent on the ground state's structure and magnetic order, without spin–orbit coupling. Against measured gaps, our mean signed errors for s–p semiconductors and for insulators over 4.5 eV were: TASK +0.1 and −0.5 eV, mTASK +0.4 and +0.5, LAK −0.2 and −2.4, HLE17 −0.3 and −1.7, and r²SCAN −0.6 and −2.5. All were low for oxides with empty d shells, and TASK averaged −0.7 in oxides and fluorides. VASP gives the levels, and our own scripts find the band edges. Any check in GPAW calls Libxc through a wrapper of our own for LAK and HLE17, and makes some of its PAW files afresh."}, "structure": {"cell": {"a": 12.138, "b": 12.955, "c": 4.207}, "sites": [["Ba", "2a", 0, 0, 0], ["La", "4g", 0.1184, 0.3566, 0], ["In", "4h", 0.2132, 0.6207, 0.5], ["Se", "2d", 0, 0.5, 0.5], ["Se", "4g", 0.1409, 0.717, 0], ["Se", "4h", 0.08, 0.1939, 0.5], ["Se", "4h", 0.2109, 0.9344, 0.5]], "relaxed_in": "r²SCAN+rVV10", "starting_structure": "a calculated one from the Open Quantum Materials Database"}, "values": {"band_gap_in_TASK_in_eV": 1.78, "excess_of_the_least_direct_gap_over_the_band_gap_in_TASK_in_eV": 0}, "notes_on_the_results": {"notes": ["Band gap in TASK, by VASP, on the structure that r²SCAN+rVV10 gave: 1.78 eV, direct, at Γ.", "Band gap in r²SCAN+rVV10 itself, by our DFT code in the ground state: 1.17 eV, direct, at Γ."]}, "run_times": {"this_calculation": ["VASP, TASK ground state and band-edge search (24 atoms, 20 k-points): 1.7 h on 16 vCPUs (AMD EPYC)."]}}